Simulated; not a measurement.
{"material": "amorphous SiO₂/largely crystalline HfO₂ with an oxide layer of 50% Ge and 50% Lu, at 10.9×10¹⁴ cations/cm²", "family": "thinner and thicker dipole layers between amorphous silica and largely crystalline hafnia", "design": {"dopant": "Ge", "codopant": "Lu", "share": 50, "cations": 12}, "added_cations_1e14_per_cm2": {"Ge": 5.44, "Lu": 5.44}, "method": "Learned potentials made this structure. NEP89 quenched the two films, and PET-MAD relaxed them, and then, with every mass set to 25 u, melted the middle of the stack at 5000 K, held it at 3200 K for 4.5 ps, cooled it to 1400 K in 9 ps and then to 100 K, and relaxed it. r²SCAN at 500 eV (PAW, Γ point, dipole correction) then relaxed it for up to 12 steps, towards 0.12 eV/Å. Atoms tagged 0 stayed where the potentials put them, and those tagged 2 moved as one body. The undoped stacks' and crystalline oxides' values were calculated beforehand in the DFT code, with the same PAW files. A threshold shift is the vacuum step of a blank, which is the same stack with a layer of HfO₂, less this stack's. The blank's layer has as many cations as this one. What HSE06 adds to the blank is taken from a blank with eight. No cell was tested for whether bonds still join the silica to the hafnia.", "check_against_measurements": "At this dose the method failed its check. With La, Al and Y, mean shifts from the blank were 0.37 V off, where predicting no shift gives 0.29, though the three came out in the measured order. From the stack with no layer, which wasn't the check's zero, they were 0.20 V off. The measured values were interpolated or scaled from other doses, and the other elements and quantities are unchecked at this one. No measured shift was compared for Ge. No measured shift was compared for Lu.", "limits": "There is no silicon channel, gate metal or fixed charge, and the layer was put at the interface by hand. The potentials have no explicit long-range electrostatics. PET-MAD's energies favour large dipoles more than r²SCAN's do, so it probably exaggerates differences between layers. The slab's free faces can set its gap. The melt's height is fixed by an assumed volume for each oxide, which the added thickness mostly repeats.", "note": "This is one small glass. Its step scatters from glass to glass by 0.6 to 1.2 V, depending on the layer, so only the mean of many is a prediction. A state's shares are as the DFT code divides it among the atoms, and another division would give other shares.", "zero_of_the_shifts": "The blank only adds HfO₂ to HfO₂, which should shift nothing, yet its vacuum step lies 0.41 ± 0.05 V from that of the stack with no layer, for an unknown cause. So the zero of these shifts is unsure by about that much, and those from the blank were mostly more negative than the measured ones. This layer's mean shift is negative from the blank and positive from the stack with no layer, so the calculation doesn't show which way it moves a threshold.", "threshold_shift_of_all_cells_V": {"mean": -0.181, "standard_error": 0.082, "cells": 127, "mean_from_the_stack_with_no_layer": 0.219}, "r2SCAN": {"vacuum_step_hafnia_less_silica_eV": -1.176, "slab_gap_eV": 3.992, "highest_filled_state_shares": {"O": 0.95, "Si": 0.0, "Hf": 0.05, "Lu": 0.0, "Ge": 0.0}, "lowest_empty_state_shares": {"O": 0.62, "Si": 0.03, "Hf": 0.09, "Lu": 0.06, "Ge": 0.2}, "threshold_shift_V": -0.277, "largest_force_left_eV_per_angstrom": 0.284, "dopants": {"Ge": {"effective_coordination_number": 4.09, "oxygen_bond_angstrom": 1.774, "share_of_its_oxygens_on_Si": 0.48, "share_of_its_oxygens_on_Hf": 0.26}, "Lu": {"effective_coordination_number": 5.09, "oxygen_bond_angstrom": 2.206, "share_of_its_oxygens_on_Si": 0.42, "share_of_its_oxygens_on_Hf": 0.38}}, "Si_O_Si_bridges": 38, "oxygens_on_one_Si": 20, "O_O_bonds": 0}, "structure_from_the_learned_potentials": {"cell_angstrom": [10.5, 10.5, 30.0], "elements": "O Si O Si O O Si Si O Si O Si O O O O Si O O O O Si Si O O O Si O O O O O Si O O O O Si O O O O Si O O Si Si Si O O O Si O O Si O O O O O O Si Si O O O O O Si Si Si Si O O O O O Hf O Hf O Hf O O O O Hf O O O Hf O O O Hf Hf O O O O O Hf O O O Hf O O O O O Hf Hf Hf Hf Hf Hf O O Hf O O O O Hf Hf O Hf O O Hf O Hf O O O O Hf Hf Hf O O O O Lu O O O O Ge O O O Ge O O O Ge Ge O Lu Lu O O O O Ge Lu O Lu O Lu Ge O O O O", "tags": "110001111000001110101000011001101010100010010100000011001001111111111100121211121111221212211211111221221222122112122122212212122222111122121211111111111111111111111111111111111", "positions_angstrom": [[3.441, 3.688, 12.182], [2.119, 3.707, 11.226], [5.775, 4.204, 5.337], [0.482, 7.724, 5.98], [7.397, 4.171, 7.347], [0.341, 2.294, 16.211], [8.017, 1.3, 10.21], [9.881, 9.855, 13.43], [2.059, 7.114, 15.857], [7.151, 4.893, 5.9], [1.87, 5.605, 8.216], [2.647, 4.184, 8.226], [4.549, 8.046, 6.238], [10.038, 4.964, 7.212], [7.149, 2.49, 9.461], [2.732, 3.621, 9.732], [5.8, 6.894, 9.72], [0.224, 9.252, 5.436], [7.159, 7.847, 9.7], [6.677, 8.81, 7.351], [2.08, 8.43, 13.499], [1.114, 0.074, 5.888], [10.056, 5.0, 5.58], [2.691, 8.866, 8.141], [0.391, 0.531, 7.257], [0.175, 0.31, 19.133], [3.014, 7.747, 14.64], [0.072, 7.45, 7.556], [1.223, 1.496, 5.107], [10.173, 6.033, 9.718], [0.573, 10.351, 12.459], [8.544, 4.627, 5.076], [3.368, 8.822, 9.632], [0.797, 4.043, 5.1], [5.746, 9.005, 12.12], [3.434, 2.932, 5.391], [7.259, 10.384, 9.769], [5.918, 7.465, 6.869], [4.088, 4.281, 7.49], [10.306, 6.548, 5.098], [10.012, 8.448, 14.252], [8.363, 1.619, 7.442], [0.286, 5.98, 8.236], [9.451, 4.322, 11.57], [2.669, 10.062, 5.942], [9.343, 7.058, 13.748], [9.507, 0.617, 8.064], [7.537, 9.067, 8.697], [5.611, 6.534, 8.161], [2.092, 7.518, 5.928], [8.942, 9.605, 8.169], [4.738, 3.371, 6.294], [10.044, 2.804, 13.632], [9.558, 1.168, 9.575], [7.131, 2.637, 7.831], [1.788, 3.089, 7.354], [10.0, 6.76, 12.296], [5.706, 2.26, 7.064], [6.842, 6.506, 5.932], [9.022, 3.997, 17.245], [4.401, 10.05, 9.976], [9.867, 2.818, 12.028], [0.099, 3.483, 17.317], [5.95, 5.764, 10.797], [0.169, 2.992, 18.854], [4.28, 7.532, 10.036], [8.588, 1.864, 11.665], [2.112, 8.883, 10.665], [4.993, 10.341, 11.479], [10.386, 5.6, 11.255], [1.808, 2.898, 5.716], [3.081, 8.616, 6.576], [4.419, 2.14, 14.907], [1.963, 9.014, 24.92], [8.932, 5.571, 21.201], [5.463, 9.012, 24.916], [3.704, 8.781, 19.545], [1.749, 9.293, 19.803], [10.484, 8.216, 19.854], [3.714, 2.615, 24.482], [2.086, 2.617, 20.727], [3.804, 3.499, 20.972], [7.17, 6.557, 16.58], [7.644, 8.133, 20.026], [3.716, 4.084, 23.091], [7.216, 4.083, 23.1], [8.949, 4.179, 19.528], [1.972, 6.571, 24.864], [3.829, 8.859, 15.493], [0.213, 4.087, 23.104], [7.213, 2.61, 24.487], [9.468, 5.982, 14.933], [5.757, 0.043, 21.197], [8.963, 6.57, 24.871], [3.753, 6.772, 20.712], [0.364, 1.677, 20.752], [8.963, 0.162, 21.198], [7.891, 2.959, 15.215], [2.023, 7.779, 21.132], [1.967, 3.763, 24.912], [7.217, 1.358, 22.9], [5.754, 9.136, 19.785], [3.722, 6.612, 22.906], [0.206, 1.361, 22.906], [8.658, 1.2, 16.75], [5.466, 5.202, 23.388], [0.211, 9.333, 23.106], [7.216, 6.611, 22.909], [6.187, 4.038, 16.788], [3.712, 9.332, 23.099], [8.961, 3.762, 24.92], [0.44, 6.467, 20.792], [2.965, 5.075, 17.675], [3.715, 7.864, 24.493], [8.992, 9.527, 19.516], [0.213, 7.866, 24.5], [8.963, 5.202, 23.396], [1.923, 9.468, 17.655], [5.465, 1.318, 24.852], [7.214, 7.863, 24.496], [3.712, 1.358, 22.9], [9.063, 2.762, 20.973], [7.216, 9.33, 23.102], [5.465, 6.568, 24.866], [3.583, 8.25, 17.358], [0.212, 2.614, 24.49], [7.251, 0.039, 19.09], [5.464, 10.446, 23.383], [0.216, 6.613, 22.914], [8.961, 9.014, 24.924], [1.962, 10.45, 23.389], [5.461, 3.76, 24.913], [6.903, 6.449, 20.816], [5.405, 9.139, 17.704], [1.46, 5.194, 11.459], [9.254, 9.068, 17.435], [1.962, 1.322, 24.857], [8.962, 10.45, 23.39], [7.148, 1.519, 20.691], [1.966, 5.203, 23.39], [3.513, 3.147, 17.353], [8.96, 1.32, 24.863], [1.691, 0.091, 21.245], [5.4, 7.829, 21.349], [0.26, 6.773, 17.101], [8.523, 9.725, 12.56], [9.879, 0.342, 14.743], [1.067, 4.715, 16.904], [5.263, 5.244, 21.345], [2.143, 9.61, 12.252], [4.47, 6.156, 16.961], [5.944, 4.436, 13.494], [3.981, 6.72, 13.906], [4.876, 2.656, 16.447], [6.109, 1.51, 16.984], [6.826, 9.712, 14.749], [2.063, 5.307, 21.298], [7.573, 2.644, 17.142], [9.406, 2.036, 15.069], [5.466, 6.9, 19.163], [0.208, 0.069, 16.981], [7.376, 5.16, 14.984], [10.272, 5.71, 19.003], [0.914, 2.63, 11.45], [5.855, 1.156, 11.719], [3.701, 4.863, 19.465], [6.133, 5.916, 17.791], [5.057, 2.565, 13.047], [7.25, 5.266, 19.116], [7.108, 9.964, 16.756], [7.646, 2.653, 18.917], [4.613, 5.583, 12.361], [7.079, 8.95, 13.255], [2.192, 6.857, 18.435], [5.472, 2.587, 20.645], [7.684, 7.246, 13.535], [3.578, 0.129, 12.362]]}, "structure_after_r2SCAN": {"cell_angstrom": [10.5, 10.5, 30.0], "elements": "O Si O Si O O Si Si O Si O Si O O O O Si O O O O Si Si O O O Si O O O O O Si O O O O Si O O O O Si O O Si Si Si O O O Si O O Si O O O O O O Si Si O O O O O Si Si Si Si O O O O O Hf O Hf O Hf O O O O Hf O O O Hf O O O Hf Hf O O O O O Hf O O O Hf O O O O O Hf Hf Hf Hf Hf Hf O O Hf O O O O Hf Hf O Hf O O Hf O Hf O O O O Hf Hf Hf O O O O Lu O O O O Ge O O O Ge O O O Ge Ge O Lu Lu O O O O Ge Lu O Lu O Lu Ge O O O O", "tags": "110001111000001110101000011001101010100010010100000011001001111111111100121211121111221212211211111221221222122112122122212212122222111122121211111111111111111111111111111111111", "positions_angstrom": [[3.488, 3.706, 12.11], [2.105, 3.663, 11.265], [5.775, 4.204, 5.337], [0.482, 7.724, 5.98], [7.397, 4.171, 7.347], [-0.434, 2.227, 16.189], [8.028, 1.273, 10.166], [9.52, 9.767, 13.351], [1.554, 6.701, 15.834], [7.151, 4.893, 5.9], [1.87, 5.605, 8.216], [2.647, 4.184, 8.226], [4.549, 8.046, 6.238], [10.038, 4.964, 7.212], [7.15, 2.484, 9.465], [2.624, 3.601, 9.726], [5.759, 6.899, 9.724], [0.224, 9.252, 5.436], [7.115, 7.866, 9.708], [6.677, 8.81, 7.351], [1.58, 7.888, 13.294], [1.114, 0.074, 5.888], [10.056, 5.0, 5.58], [2.691, 8.866, 8.141], [0.391, 0.531, 7.257], [-0.686, 0.223, 18.996], [2.454, 7.44, 14.6], [0.072, 7.45, 7.556], [1.223, 1.496, 5.107], [10.195, 6.084, 9.737], [0.31, 10.142, 12.471], [8.544, 4.627, 5.076], [3.22, 8.739, 9.66], [0.797, 4.043, 5.1], [5.436, 8.753, 12.079], [3.434, 2.932, 5.391], [7.243, 10.398, 9.733], [5.918, 7.465, 6.869], [4.088, 4.281, 7.49], [10.306, 6.548, 5.098], [9.666, 8.42, 14.276], [8.363, 1.619, 7.442], [0.286, 5.98, 8.236], [9.414, 4.173, 11.307], [2.669, 10.062, 5.942], [9.06, 6.974, 13.797], [9.507, 0.617, 8.064], [7.537, 9.067, 8.697], [5.611, 6.534, 8.161], [2.092, 7.518, 5.928], [8.942, 9.605, 8.169], [4.738, 3.371, 6.294], [9.782, 2.886, 13.603], [9.578, 1.181, 9.569], [7.131, 2.637, 7.831], [1.788, 3.089, 7.354], [9.759, 6.514, 12.41], [5.706, 2.26, 7.064], [6.842, 6.506, 5.932], [8.175, 3.898, 17.016], [4.112, 10.02, 10.119], [9.822, 2.762, 11.989], [-0.745, 3.421, 17.264], [5.883, 5.761, 10.793], [-0.806, 2.919, 18.794], [4.199, 7.483, 9.998], [8.537, 1.754, 11.668], [1.891, 8.635, 10.599], [4.622, 10.154, 11.668], [10.306, 5.522, 11.253], [1.808, 2.898, 5.716], [3.081, 8.616, 6.576], [3.98, 2.244, 14.511], [1.017, 8.942, 24.815], [7.998, 5.515, 21.104], [4.517, 8.939, 24.811], [2.775, 9.042, 19.244], [0.824, 9.233, 19.678], [9.556, 8.121, 19.736], [2.768, 2.542, 24.377], [1.137, 2.518, 20.647], [2.871, 3.383, 20.864], [6.521, 6.574, 16.59], [6.716, 8.085, 19.97], [2.77, 4.012, 22.986], [6.27, 4.01, 22.995], [8.033, 4.126, 19.462], [1.026, 6.498, 24.759], [2.91, 8.757, 15.432], [-0.733, 4.014, 22.998], [6.267, 2.537, 24.381], [9.097, 6.038, 15.109], [4.85, -0.023, 21.11], [8.017, 6.498, 24.766], [2.8, 6.58, 20.523], [-0.584, 1.588, 20.652], [8.065, 0.11, 21.08], [7.246, 2.773, 14.755], [1.154, 7.715, 20.956], [1.021, 3.69, 24.807], [6.272, 1.285, 22.795], [4.81, 9.103, 19.677], [2.776, 6.54, 22.801], [-0.74, 1.288, 22.8], [7.842, 1.112, 16.612], [4.52, 5.129, 23.283], [-0.735, 9.26, 23.001], [6.27, 6.538, 22.804], [5.57, 3.882, 16.533], [2.766, 9.26, 22.994], [8.015, 3.689, 24.815], [-0.481, 6.409, 20.701], [2.23, 4.962, 17.424], [2.769, 7.791, 24.388], [8.062, 9.455, 19.41], [-0.733, 7.793, 24.394], [8.018, 5.13, 23.291], [0.743, 8.962, 17.436], [4.519, 1.246, 24.747], [6.268, 7.79, 24.391], [2.766, 1.285, 22.795], [8.124, 2.728, 20.909], [6.27, 9.257, 22.996], [4.519, 6.496, 24.76], [2.782, 8.122, 17.296], [-0.734, 2.542, 24.385], [6.332, -0.013, 18.996], [4.518, 10.374, 23.278], [-0.73, 6.54, 22.809], [8.015, 8.941, 24.819], [1.016, 10.377, 23.284], [4.515, 3.688, 24.808], [5.943, 6.419, 20.736], [4.642, 8.942, 17.559], [1.376, 5.128, 11.524], [8.286, 9.039, 17.362], [1.016, 1.25, 24.752], [8.016, 10.377, 23.284], [6.231, 1.455, 20.589], [1.021, 5.13, 23.285], [2.786, 3.108, 16.939], [8.014, 1.247, 24.758], [0.718, -0.007, 21.149], [4.384, 7.772, 21.204], [-0.391, 6.828, 17.118], [8.212, 9.549, 12.436], [9.333, 0.354, 14.56], [0.262, 4.638, 16.962], [4.304, 5.165, 21.227], [1.796, 9.239, 12.238], [3.804, 6.069, 16.84], [5.784, 4.696, 13.462], [3.638, 6.564, 14.031], [4.218, 2.642, 16.132], [5.286, 1.402, 16.815], [6.402, 9.614, 14.609], [1.154, 5.228, 21.168], [6.782, 2.492, 17.038], [8.839, 2.053, 14.825], [4.531, 6.872, 19.074], [-0.723, -0.058, 16.838], [7.008, 5.128, 15.102], [9.386, 5.644, 18.92], [0.924, 2.558, 11.582], [5.528, 0.921, 11.93], [2.82, 4.612, 19.277], [5.366, 5.994, 17.709], [5.295, 2.667, 13.048], [6.323, 5.213, 19.036], [6.286, 9.879, 16.632], [6.78, 2.59, 18.805], [4.416, 5.704, 12.31], [6.784, 8.797, 13.182], [1.592, 6.708, 18.473], [4.564, 2.506, 20.551], [7.426, 7.149, 13.533], [3.225, -0.319, 12.552]]}, "run_times": ["melt and quench of 2 cells with the learned potential PET-MAD, 64 runs (177 atoms): 4,263 to 6,006 s each on 4 vCPUs (AMD EPYC).", "r²SCAN relaxation, 127 runs (177 atoms): 154 to 1,325 s each on 16 vCPUs (AMD EPYC, Intel Xeon).", "HSE06 single point, 4 runs (177 atoms): 616 to 988 s each on 16 vCPUs (AMD EPYC, Intel Xeon).", "r²SCAN relaxation (177 atoms): 655 s on 16 vCPUs (Intel Xeon)."]}